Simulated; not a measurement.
{"formula": "Tl5Cd2Cl12", "space_group": "C2/m", "property": "relaxed structure and formation energy", "method": {"name": "r²SCAN+rVV10", "program": "our DFT code"}, "notes": ["The values with spin–orbit coupling rest on a further run, with no atom moved and the spins started along c. All the others leave it out. In our tests on six compounds, our DFT code and VASP differed by 0.01 eV per atom on average in the coupling's effect on the formation energy.", "The hull is built from a list of measured and predicted phases of these elements, in the same method. Most of those were relaxed by a learned potential and then loosely by DFT, which in a few left the potential's cell as it was.", "Without spin–orbit coupling, which lowers free atoms of Tl, Pb, Bi and Po, the cohesive energy is too high.", "The states at the Fermi level are averaged over about 0.1 eV.", "A label such as Tl1 counts that element's sites, in the structure's order.", "The formation energy is relative to hcp Tl, hcp Cd and Cl₂ molecules.", "Our list of phases has no other structure of this formula, so none was compared.", "Without a U, r²SCAN+rVV10 can turn an insulating oxide or halide with moments into a metal.", "r²SCAN+rVV10 can give a metal moments that are too large, or that the real one lacks, and can choose the wrong order."], "caution": "Some of these results are doubtful; see the notes after them.", "structure": {"cell": {"a": 16.554, "b": 7.805, "c": 8.786, "beta": 111.2}, "sites": [["Tl", "2a", 0, 0, 0], ["Tl", "4i", 0.2864, 0, 0.0994], ["Tl", "4i", 0.3144, 0, 0.6485], ["Cd", "4h", 0, 0.2589, 0.5], ["Cl", "4i", 0.0107, 0, 0.7019], ["Cl", "4i", 0.4923, 0, 0.2868], ["Cl", "8j", 0.1193, 0.2296, 0.0852], ["Cl", "8j", 0.168, 0.2584, 0.5989]], "relaxed_in": "r²SCAN+rVV10", "before_relaxation": {"source": "a calculated one from the Alexandria database", "space_group": "C2/m", "cell": {"a": 16.693, "b": 7.944, "c": 9.223, "beta": 109.65}, "sites": [["Tl", "2a", 0, 0, 0], ["Tl", "4i", 0.2941, 0, 0.1273], ["Tl", "4i", 0.3161, 0, 0.6555], ["Cd", "4h", 0, 0.2516, 0.5], ["Cl", "4i", 0.0083, 0, 0.6997], ["Cl", "4i", 0.4945, 0, 0.2999], ["Cl", "8j", 0.1191, 0.2269, 0.0762], ["Cl", "8j", 0.1671, 0.2589, 0.5875]]}}, "values": {"formation_energy_eV_per_atom": -1.162, "energy_above_hull_meV_per_atom": 64, "cohesive_energy_eV_per_atom": 2.75, "band_gap_eV": 0.0, "states_at_fermi_level_per_eV_per_atom": 0.36, "unenhanced_sommerfeld_coefficient_mJ_per_K2_per_mol_of_atoms": 0.85, "density_g_per_cm3": 5.25, "volume_Å3_per_atom": 27.85, "magnetic_order": "ferromagnetic", "kind_of_order_is_decided_in_this_method": false, "net_moment_μB_per_formula_unit": 0.98, "formation_energy_with_spin_orbit_eV_per_atom": -1.12, "band_gap_with_spin_orbit_eV": 0.0, "states_at_fermi_level_with_spin_orbit_per_eV_per_atom": 0.36, "dimensions_of_bonding": 3, "is_polar": false, "nearest_neighbours_Å": {"Tl–Cl": 2.57, "Cd–Cl": 2.6}, "neighbours": {"Tl1": "6 Cl (4 at 2.57 and 2 at 2.69 Å) [TlCl₆ octahedron]", "Tl2": "7 Cl at 3.12 to 3.37 Å", "Tl3": "7 Cl at 2.97 to 3.06 Å", "Cd": "6 Cl (2 at 2.60, 2 at 2.63 and 2 at 2.65 Å) [CdCl₆ octahedron, angles 81 to 95°]", "Cl1": "2 Cd at 2.65 Å and 1 Tl at 2.69 Å", "Cl2": "2 Cd at 2.63 Å (92° apart) and 2 Tl at 3.04 and 3.20 Å", "Cl3": "4 Tl (1 at 2.57 and 3 at 3.05 to 3.37 Å)", "Cl4": "1 Cd at 2.60 Å and 3 Tl (1 at 2.97, 1 at 3.06 and 1 at 3.12 Å)"}, "shortest_distances_of_other_pairs_Å": {"Cd–Cd": 3.76}, "lowest_mixture_of_other_formulas": [{"formula": "TlCdCl3", "space_group": "Pnma", "share_of_atoms": 0.526, "formation_energy_eV_per_atom": -1.38, "structure_is_from": "the Materials Project"}, {"formula": "Tl2Cl3", "space_group": "Pnma", "share_of_atoms": 0.263, "formation_energy_eV_per_atom": -1.147, "structure_is_from": "the Materials Project"}, {"formula": "TlCl3", "space_group": "C2/m", "share_of_atoms": 0.21, "formation_energy_eV_per_atom": -0.939, "structure_is_from": "the Materials Project"}], "energy_above_that_mixture_meV_per_atom": 64}, "notes_on_the_results": {"notes": ["DFT reaches this structure both by itself and after a learned potential has taken the relaxation's first steps. No distortion of lower symmetry was looked for, except any that an order of spins or orbitals brings, so the crystal may be unstable against one.", "Through its 6 Cl, Tl1 shares edges with 2 Tl, and corners with 8 Tl (Tl–Cl–Tl 137 to 138°) and 4 Cd. Through its 7 Cl, Tl2 shares edges with 7 Tl and 2 Cd, and corners with 3 Tl. Through its 7 Cl, Tl3 shares edges with 6 Tl and 2 Cd, and corners with 3 Tl and 2 Cd. Through its 6 Cl, Cd shares edges with 4 Tl and 2 Cd, and corners with 4 Tl.", "The magnetic order is undecided, since the lowest states are too close to rank with confidence.", "By the formula's charges, its Tl has a partly filled s shell, so in the real crystal those ions may split into two valences, and have no moments. In our tests the lowest forms of BaBiO₃, SrBiO₃ and BiO₂ had two Bi sites and no moments."], "on_the_method": {"known_error": "On compounds with a large volume per atom in our tests, it missed measured formation enthalpies by 0.06 eV per atom and volumes by 1.7% on average. Its competing phases and elements may have used any of our builds. Put on one zero, their energies agreed within 0.13 meV per atom in nine of ten, but about one magnetic run in fifty ended in another state."}}, "run_times": {"relaxation_and_ground_state": ["The learned potential PET-MAD, first guess at the structure, which DFT may not use (19 atoms): 20 s on 4 vCPUs (AMD EPYC).", "Our DFT code, r²SCAN+rVV10 single point, 12 runs: from 6 s (19 atoms, 36 k-points, light settings) to 39 s (38 atoms, 24 k-points, spin-polarised, light settings) on 16 vCPUs (Intel Xeon), summing to 3.8 min.", "Our DFT code, r²SCAN+rVV10 relaxation, 4 runs (19 atoms): from 26 s (30 k-points, spin-polarised, 8 steps) to 1.8 min (75 k-points, spin-polarised, 10 steps) on 16 vCPUs (Intel Xeon), summing to 4.3 min.", "Our DFT code, r²SCAN+rVV10 single point with band energies, 2 runs (19 atoms, 200 k-points, spin-polarised): 59 s (bands at 39 k-points) and 1.7 min (bands at 141 k-points) on 16 vCPUs (Intel Xeon).", "Our DFT code, r²SCAN+rVV10 single point with density of states (19 atoms, 48 k-points, 384-point k-mesh for the density of states, spin-polarised): 39 s on 16 vCPUs (Intel Xeon).", "Our DFT code, r²SCAN+rVV10+SOC single point with density of states (19 atoms, 48 k-points, 384-point k-mesh for the density of states): 3.0 min on 16 vCPUs (Intel Xeon).", "Together these used 3.9 vCPU-hours."]}}